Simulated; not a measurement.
{"formula": "PbSe", "space_group": "Fm-3m", "property": "the optical frequencies, with the atoms that move in each", "method": {"name": "lattice dynamics at Γ, starting from the crystal as relaxed in PBE+D3", "program": "our DFT code", "run_in": "PBE+D3", "as_run": ["Our DFT code calculated the vibrations at Γ by perturbation theory in PBE+D3, for the relaxed crystal."], "in_general": "The harmonic frequencies at the zone centre of the primitive cell are calculated in the ground state's own method and magnetic order, for a metal or an insulator. They leave out the longitudinal shift, anharmonicity and the rest of the zone, so they can't show that a crystal is stable. Against 15 or more crystals' measurements, r²SCAN's and HSE06's highest frequency was typically 2 or 3% off, more if soft. Our DFT code gives the force constants, or VASP the forces on displaced atoms, from which our own scripts take them. The scripts impose the crystal's symmetry and the acoustic sum rule, and find the modes."}, "notes": ["Our DFT code calculated the vibrations at Γ by perturbation theory in PBE+D3, for the relaxed crystal."], "structure": {"cell": {"a": 6.133}, "sites": [["Pb", "4a", 0, 0, 0], ["Se", "4b", 0.5, 0.5, 0.5]], "relaxed_in": "PBE+D3", "starting_structure": "a measured one from the Crystallography Open Database"}, "values": {"lowest_optical_vibration_at_Γ_in_cm⁻¹": 53, "highest_vibration_at_Γ_without_the_longitudinal_shift_in_cm⁻¹": 53}, "notes_on_the_results": {"notes": ["Optical vibrations at Γ in cm⁻¹: 53 (×3). Its kinetic energy is 72% Se and 28% Pb. In a polar crystal these are the transverse frequencies.", "Each element's frequency in cm⁻¹, if one of its atoms moved in every primitive cell, all in step, with the other atoms held, as a root mean square over sites and directions: Pb 28 and Se 45. The root mean square of all the frequencies at Γ, with the three acoustic ones as zero, is 38 cm⁻¹."]}, "run_times": {"this_calculation": ["Our DFT code, PBE+D3 DFPT Γ-point phonons with their ground state, 2 runs (2 atoms): 6 s (9×9×9 k-mesh) and 15 s (14×14×14 k-mesh) on 4 vCPUs (Intel Xeon)."]}}